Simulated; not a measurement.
{"formula": "VCl3", "space_group": "R-3", "property": "relaxed structure and ground state", "method": {"name": "rev-vdW-DF2", "program": "VASP 6.6.1", "in_general": "The crystal is relaxed with density functional theory in VASP, a plane-wave PAW code, using rev-vdW-DF2, a nonlocal van der Waals functional, with spin. DFT starts from a learned potential's guess (PET-MAD or PET-OMat) where that lies near the starting structure, and from the starting structure too where the guess goes far. A few collinear magnetic orders are tried wherever a moment survives, and the relaxation keeps the starting symmetry unless such an order lowers it. All this is at 0 K, for perfectly ordered crystals, without zero-point energy, spin–orbit coupling or a Hubbard U. VASP gives the energies, forces and stresses, and our own optimiser moves the atoms and the cell, with the stress corrected for the finite cutoff.", "caveats": ["This functional's exchange is a GGA's, which makes a magnetic insulator's gap far too narrow, or closes it. In our test rev-vdW-DF2 gave NiCl₂ 1.0 eV, where HSE06 gave 4.2.", "The ground state's runs didn't search the filling of the open d or f shell, so a state of lower energy, perhaps with a gap, may have been missed."]}, "notes": ["This functional's exchange is a GGA's, which makes a magnetic insulator's gap far too narrow, or closes it. In our test rev-vdW-DF2 gave NiCl₂ 1.0 eV, where HSE06 gave 4.2."], "caution": "Some of these results are doubtful; see the notes after them.", "structure": {"cell": {"a": 5.945, "c": 17.268}, "sites": [["V", "6c", 0, 0, 0.1667], ["Cl", "18f", 0.0002, 0.347, 0.4213]], "relaxed_in": "rev-vdW-DF2", "starting_structure": "a measured one from the Crystallography Open Database", "before_relaxation": {"space_group": "R-3", "cell": {"a": 6.012, "c": 17.34}, "sites": [["V", "6c", 0, 0, 0.1667], ["Cl", "18f", 0, 0.3333, 0.422]]}}, "values": {"volume_Å3_per_atom": 22.02, "density_g_per_cm3": 2.97, "formation_energy_eV_per_atom": -1.426, "band_gap_eV": 0.0, "magnetic_order": "ferromagnetic", "net_spin_moment_μB_per_formula_unit": 2.0, "largest_atomic_spin_moment_μB": 1.7}, "measured": ["Measured at an unlisted temperature: a = 6.012 Å and c = 17.340 Å (Klemm and Krose, Zeitschrift für anorganische und allgemeine Chemie 253, 218, 1947; COD 1536707). Cells that old were often given in kX units, and so may be 0.2% too short. The relaxed volume is 2.6% smaller. In the measured cell, the relaxed fractional coordinates put every atom within 0.09 Å of its measured place."], "notes_on_the_results": {"notes": ["Relaxed VCl₃: space group R-3, 8 atoms in the primitive cell, 22.02 Å³ per atom, 2.97 g/cm³", "Neighbours: V has 6 Cl at 2.37 Å [VCl₆ octahedron]. Cl has 2 V at 2.37 Å (93° apart). The shortest V–V distance is 3.43 Å.", "The strongest bonds, judged by their lengths, form layers, and the shortest contact between those is Cl–Cl at 3.61 Å.", "DFT ends in this structure both from the starting structure and from a learned potential's guess.", "Formation energy: −1.426 eV per atom, from bcc V (space group Im-3m) and Cl₂ molecules.", "Magnetism: undecided, since the lowest states are too close to rank with confidence. One has opposed spins and no net moment, and the results here are for another, which is ferromagnetic, with a net moment of 2.00 μB per formula unit (μ₀M = 0.265 T). The moments within atomic spheres, whose radii are about 0.4 of each atom's shortest bond and so grow with it, are V 1.70 μB.", "This is the lowest state found from 14 collinear starts. On the structure relaxed from parallel spins, rougher runs with fewer k-points give the states these energies in meV per V, by the share of V–V pairs that are opposed: parallel, 0; none at 3.43 Å, all at 5.75 Å and all at 6.70 Å, +5.9; 1/3 at 3.43 Å, none at 5.75 Å and 1/3 at 6.70 Å, +33; 1/3 at 3.43 Å, none at 5.75 Å and 4/9 at 6.70 Å, +35; all at 3.43 Å, all at 5.75 Å and 1/3 at 6.70 Å, +119. With each relaxed and with the full k-points, the best other state lies 5.7 meV per V higher. The list leaves out further states, from +36 up.", "The V ions lie on a symmetry axis with their d level partly filled. Uniform strains that split it led to no clearly lower state, but no run started from a Jahn–Teller distortion that alternates from ion to ion. So rev-vdW-DF2 could have missed a gap that needs such a distortion, or an order of the orbitals or charges.", "Band gap (rev-vdW-DF2): none, so it is a metal. The density of states at the Fermi level, averaged over about 0.1 eV, is 0.94 per eV per atom. Its spin polarisation is 100%, in favour of the majority spin. It is a half-metal: the minority spin has a gap of 3.05 eV, with the Fermi level 1.91 eV above the gap's lower edge."]}, "run_times": {"this_calculation": ["VASP, rev-vdW-DF2 single point, 12 runs (8 atoms, light settings): from 27 s (98 k-points) to 18 min (4×4×4 k-mesh, spin-polarised) on 16 vCPUs, summing to 31 min.", "VASP, rev-vdW-DF2 single point, 7 runs (spin-polarised, light settings): from 97 s (16 atoms, 49 k-points) to 10 min (32 atoms, 32 k-points) on 32 vCPUs, summing to 26 min.", "The learned potential PET-OMat, finite-difference Hessian to precondition DFT's relaxation, 10 runs: from 8 s (8 atoms) to 13 s (32 atoms) on 4 vCPUs (AMD EPYC), summing to 1.8 min.", "VASP, rev-vdW-DF2 relaxation, 5 runs (8 atoms, spin-polarised): from 2.9 min (50 k-points, 4 steps) to 15 min (100 k-points, 9 steps) on 16 vCPUs (AMD EPYC), summing to 39 min.", "VASP, rev-vdW-DF2 relaxation, 5 runs (spin-polarised): from 14 min (16 atoms, 256 k-points, 3 steps) to 2.4 h (32 atoms, 128 k-points, 3 steps) on 32 vCPUs (AMD EPYC), summing to 5.2 h.", "VASP, rev-vdW-DF2 single point with band energies (8 atoms, 8×8×8 k-mesh, bands at 184 k-points, spin-polarised): 6.4 min on 16 vCPUs (AMD EPYC).", "Together these used 201 vCPU-hours."]}}